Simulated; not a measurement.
{"formula": "Fe3Co", "space_group": "Fm-3m", "property": "barrier to an atom's migration", "of": {"atom": "Fe", "mechanism": "interstitial", "path": "the easiest"}, "method": {"name": "r²SCAN in a supercell, on paths from nudged elastic bands in the learned potential PET-OMat", "program": "The DFT code, with UPET 0.3.1 and ASE 3.30 for the paths"}, "notes": ["The barrier is the least energy, above the lowest form of one isolated interstitial, at which the hops that were found join into an endless path. The energy to make the interstitial, its binding to other defects, and zero-point motion are left out.", "The supercell has 64 atoms and repeats every 9.8 Å, with the crystal's lattice held. The interstitial is neutral, since the crystal is a metal.", "Each energy has its own size correction, for the strain between the defect and its periodic copies, which the potential finds in a cell of 256 atoms.", "For such a defect a potential can be much farther from DFT than for a simple ion in a salt. PET-OMat takes no spins as input, and learned mostly from parallel ones.", "An element's sites are numbered in the order in which the structure lists them.", "Fixed settings of the search for hops, unless a run says otherwise: BFGS relaxes the defect's forms to 0.015 eV/Å or for 150 steps, whichever comes first. A band starts with 5 to 9 images between its ends, and has springs of 1 eV/Å² and the improved tangent. FIRE moves it to 0.3 eV/Å or for 25 steps, and then, with its top image climbing and looser limits for the others, to 0.04 eV/Å or for 80 steps. A band that passes a resting place is split there. A top image that hasn't settled is then moved on its own, by BFGS. A hop is given up if its ends relax to other places, if over 0.12 eV/Å is left on its top image, or if an atom jumps over 2.2 Å between images. In a larger cell BFGS relaxes each form and saddle to 0.01 eV/Å or for 110 steps, with a saddle kept from moving along its band. Any band still running 120 minutes into the search is stopped, and so is any relaxation at 180 minutes.", "Fixed settings of DFT's correction of a hop: it takes up to 10 quasi-Newton steps, which start from the potential's force constants and move no atom over 0.2 Å. They end once the next is predicted to change the energy by under 0.02 eV, or 0.06 after the last that is allowed, and that change is added. A saddle whose first forces reach 0.15 eV/Å (rms) is also tested by a step off it, if any step is left.", "The remaining notes are on the crystal's structure and ground state.", "r²SCAN puts the magnetic metals Cr, Fe and Co too low in energy beside many of their compounds, so one that has been made can seem unstable, most of all where that element is among its competing phases.", "r²SCAN can give a metal moments that are too large, or that the real one lacks, and can choose the wrong order."], "caution": "Some of these results are doubtful; see the notes after them.", "values": {"barrier_eV": 0.24, "path_crosses_the_crystal": "in all three directions", "hops_calculated_in_DFT": [{"between": "form B and form A", "atoms_move_by_Å": [1.02, 0.97, 0.96], "saddle_above_the_lowest_form_eV": 0.24}], "energy_above_the_lowest_form_eV": {"form B": 0.0, "form A": 0.06}, "neighbours_of_the_atom_that_moves_farthest": {"at_the_limiting_saddle": "3 Fe at 1.96 to 2.13 Å and 2 Co at 2.18 to 2.38 Å", "nearest_other_atom_there": "Fe at 2.50 Å"}, "size_correction_in_the_barrier_eV": 0.0, "by_the_learned_potential_alone": {"barrier_eV": 0.33, "energies_along_the_limiting_hop_without_size_correction_eV": [0.09, 0.16, 0.3, 0.35, 0.22, 0.06, 0.0], "limiting_hop_bows_by_Å": 0.0}}, "structure": {"cell": {"a": 5.676}, "sites": [["Fe", "4a", 0, 0, 0], ["Fe", "8c", 0.25, 0.25, 0.25], ["Co", "4b", 0.5, 0.5, 0.5]], "relaxed_in": "r²SCAN", "starting_structure": "an ordered model of a disordered alloy, made by putting other elements into a structure from the Materials Project or the Crystallography Open Database and relaxing it with the learned potential PET-OMat"}, "ground_state": {"method": "r²SCAN", "program": "dft", "energy_above_hull_meV_per_atom": 17, "magnetic_order": "ferromagnetic"}, "notes_on_the_results": {"notes": ["The potential's own values, the hops' lengths and the size corrections come from structures that the learned potential PET-OMat relaxed and DFT didn't. The potential was trained on PBE.", "As the potential relaxes it, without DFT, the interstitial can rest in several forms. Form A is a pair of Fe atoms 1.94 Å apart, in place of one on a site of Fe1. Form B, which is 0.07 eV higher, is a pair of Fe atoms 1.94 Å apart, in place of one on a site of Fe2.", "The supercell's net moment is 154.5 μB with the interstitial at rest, and 156.6 at the saddle, where the moving Fe has 1.8. Each was started from one pattern of spins, and other states of the spins or orbitals, which weren't searched, could shift the barrier.", "On the potential's interstitial and saddle, r²SCAN found forces of 0.17 eV/Å (rms). Relaxing them in r²SCAN moved atoms by up to 0.22 Å. That took 1 step for the interstitial and 3 steps for the saddle.", "In the supercell the potential has 0.35 eV for the saddle that limits its own easiest path, and on the same structures, with no atom moved, a second potential, MACE-MPA-0, has 0.26 eV.", "The search follows a limited number of forms and hops, and can miss a lower path. Of 14 candidate hops, 6 were followed to a saddle, and 4 of those proved to be several hops in a row.", "The remaining notes are on the crystal's structure and ground state.", "Another structure of this formula, one from the Materials Project in space group P4/mmm, lies 11 meV per atom below the crystal."]}, "run_times": {"this_property": ["The learned potential PET-OMat, relaxations and nudged elastic bands for an interstitial's hops (65 atoms, at least 6 paths, minima and saddles relaxed again with 257 atoms): 5.7 min on 16 vCPUs (AMD EPYC).", "The learned potential PET-OMat, finite-difference Hessian to precondition DFT's steps, 3 runs (65 atoms): 55 to 58 s each on 4 vCPUs (AMD EPYC), summing to 2.8 min.", "r²SCAN single point, 4 runs (65 atoms, 5×5×5 k-mesh, spin-polarised): 3.5 to 7.6 min each on 16 vCPUs (AMD EPYC), summing to 21 min.", "r²SCAN single point, 5 runs (65 atoms, 5×5×5 k-mesh, spin-polarised): 7.4 to 9.8 min each on 32 vCPUs, summing to 41 min.", "Together these used 29 vCPU-hours."]}}